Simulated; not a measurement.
{"formula": "YRh2Si2", "space_group": "I4/mmm", "property": "core-level shift in X-ray photoemission", "of": {"line": "Si 2p", "reference": "silicon, in space group 227"}, "method": {"name": "r²SCAN without spin–orbit coupling, with a core electron lifted to the Fermi level on one atom in a supercell of 40 atoms, and the valence electrons relaxed (ΔSCF). Our own script subtracts the reference crystal's result", "program": "VASP 6.6.1, with our DFT code and pydefect 0.10.1 for a charged supercell's images", "known_error": "In our tests on 43 lines of metals it missed the measured shifts by 0.3 eV on average, and Pd's and Pt's in intermetallics were about 0.6 too high."}, "notes": ["The reference is counted from its valence band's top, so the shift is higher than it would be from its Fermi level, by up to its gap. The reference's hole is corrected for its periodic images, and that is subtracted with it.", "A positive shift is a higher binding energy than the reference's. The initial-state part is from the level's depth in the ground state, and the screening part is positive where the hole is screened less well than in the reference. Satellites, vibrations and surfaces are left out.", "The level's depth is from the crystal's own cell, and the screening part from two runs of the supercell with the same settings, with the hole and without. There the hole's atom is a species of its own, and the others may have softer PAW files.", "The reference was calculated at its measured structure."], "values": {"binding_energy_from_the_fermi_level_eV": 98.91, "binding_energy_shift_eV": 0.12, "initial_state_part_eV": 0.38, "screening_part_eV": -0.26, "counted_from": "the Fermi level", "reference_counted_from": "the valence band's top"}, "structure": {"cell": {"a": 4.039, "c": 9.96}, "sites": [["Y", "2a", 0, 0, 0], ["Rh", "4d", 0, 0.5, 0.25], ["Si", "4e", 0, 0, 0.3775]], "relaxed_in": "r²SCAN", "starting_structure": "a calculated one from the Materials Project"}, "ground_state": {"method": "r²SCAN", "program": "our DFT code", "energy_above_hull_meV_per_atom": 0, "magnetic_order": "none"}, "run_times": {"this_property": ["Our DFT code, r²SCAN DFPT permittivity and Born charges with their ground state (2 atoms, 9×9×9 k-mesh, 10×10×10 k-mesh for the field's response in a reduced basis): 9 s on 4 vCPUs (Intel Xeon).", "pydefect, image-charge correction: 2 s on 4 vCPUs (AMD EPYC).", "Its runs, timed or not, include those on its reference."]}}